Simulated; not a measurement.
{"formula": "Y4Al", "space_group": "I4/m", "property": "electric field gradients and quadrupole couplings", "method": {"name": "r²SCAN", "program": "dft", "known_error": "These runs use the DFT code's usual PAW data, as the ground state did."}, "notes": ["The gradients are for atoms at rest. Vzz is the tensor's principal value of largest size. A coupling is the size of eQVzz/h, for the isotope's tabulated quadrupole moment Q (Stone, IAEA, INDC(NDS)-0833, 2021).", "The gradients are those of the magnetic state, whose order, uneven filling of the orbitals or slight distortion can give a site a gradient or an asymmetry that the structure's symmetry forbids. Where it makes a site's atoms differ, the largest is given. An NQR line leaves out the hyperfine field of that order, which would split it.", "The remaining notes are on the crystal's structure and ground state.", "r²SCAN can give a metal moments that are too large, or that the real one lacks, and can choose the wrong order."], "caution": "Some of these results are doubtful; see the notes after them.", "values": {"sites": {"Y": {"Vzz_1e21_V_per_m2": 0.91, "asymmetry": 0.79}, "Al": {"Vzz_1e21_V_per_m2": 0.44, "asymmetry": 0.0, "Vzz_axis": "along c", "isotope": "27Al", "quadrupole_coupling_size_MHz": 1.56, "highest_NQR_line_MHz": 0.467}}}, "structure": {"cell": {"a": 9.018, "c": 3.68}, "sites": [["Y", "8h", 0.233, 0.4183, 0], ["Al", "2a", 0, 0, 0]], "relaxed_in": "r²SCAN", "starting_structure": "a calculated one from the Alexandria database"}, "ground_state": {"method": "r²SCAN", "program": "dft", "energy_above_hull_meV_per_atom": 36, "magnetic_order": "antiferromagnetic"}, "notes_on_the_results": {"notes": ["By Löwdin's projections in the DFT code, Al's p orbital along the axis of Vzz holds 0.77 electrons, and the two across it 0.88 each on average. These counts move charge from anions to cations, so they compare only between sites with like neighbours, and to about 0.03 electron. In our tests an imbalance of under 0.2 electron followed the gradient poorly.", "At Y, a coarser mesh of k-points may change the gradient by up to a quarter, or by 0.04 × 10²¹ V/m² where it is small."]}, "run_times": {"this_property": ["r²SCAN single point with electric field gradients (10 atoms, 1,372 k-points, spin-polarised): 3.2 min on 16 vCPUs (Intel Xeon).", "r²SCAN single point with electric field gradients on a coarser k-mesh as a check (10 atoms, 600 k-points, spin-polarised): 92 s on 4 vCPUs (Intel Xeon).", "r²SCAN single point, 2 runs (10 atoms, 324 k-points, spin-polarised): 41 to 49 s each on 16 vCPUs (AMD EPYC).", "Together these used 82 vCPU-minutes."]}}